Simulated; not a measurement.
{"formula": "Na2TlPuO6", "space_group": "P2_1/c", "property": "band gap", "method": {"name": "HSE06, without phonons or spin–orbit coupling", "program": "dft", "known_error": "We have no test on such magnets, and in our tests on four magnetic dioxides of actinides HSE06 missed the measured gap by 0.3 eV on average."}, "notes": ["Whether the gap is direct is judged in the zone of the magnetic cell, which is twice as large as the crystal's primitive cell and folds its bands.", "Spin–orbit coupling, which is left out, splits a partly filled f shell, and may change this gap markedly.", "The remaining notes are on the crystal's structure and ground state.", "A partly filled 5f shell has several states in r²SCAN, and a calculation can end in one that is up to 0.1 eV per atom above the lowest, with another gap and another ranking of the magnetic orders.", "r²SCAN puts the filled 5f levels of plutonium too high and the empty ones too low, so the real gap may be much wider than r²SCAN's, as it was by 1.5 to 2 eV in our tests of three dioxides.", "r²SCAN can choose the wrong magnetic order, or give one to a crystal that really has none."], "caution": "The crystal's structure or ground state is in some doubt; see the notes after the results.", "structure": {"cell": {"a": 5.722, "b": 5.752, "c": 9.953, "beta": 123.49}, "sites": [["Na", "4e", 0.2171, 0.0394, 0.7335], ["Tl", "2a", 0, 0, 0], ["Pu", "2d", 0.5, 0, 0.5], ["O", "4e", 0.1421, 0.209, 0.4519], ["O", "4e", 0.2556, 0.7365, 0.4221], ["O", "4e", 0.3968, 0.0639, 0.2846]], "relaxed_in": "r²SCAN", "starting_structure": "a calculated one from the Alexandria database"}, "values": {"band_gap_eV": 2.68, "gap_type": "direct", "least_direct_gap_eV": 2.68, "band_gap_with_spin_orbit_eV": null}, "ground_state": {"method": "r²SCAN", "program": "dft", "energy_above_hull_meV_per_atom": 48, "band_gap_eV": 1.51, "band_gap_with_spin_orbit_eV": 1.23, "magnetic_order": "antiferromagnetic"}, "notes_on_the_results": {"notes": ["HSE06 with spin–orbit coupling isn't set up here for magnets. The change that the coupling makes in r²SCAN would leave a gap of 2.40 eV, but what it does to this partly filled shell there needn't hold in HSE06.", "The remaining notes are on the crystal's structure and ground state.", "The ground state's moments on plutonium are the spins alone, without the orbital moments that spin–orbit coupling brings. The real moments on plutonium, and their order, may be quite different, or they may vanish.", "The ground state's band edges weren't searched for again with spin–orbit coupling, so its gap with that may be too wide."]}, "run_times": {"this_property": ["HSE06 single point with band energies, 2 runs (40 atoms, 18 k-points, bands at 6 k-points, spin-polarised): 15 to 20 min each on 32 vCPUs (Intel Xeon).", "PBEsol+U single point, 2 runs (40 atoms, 9 k-points, spin-polarised): 71 to 98 s each on 4 vCPUs (Intel Xeon).", "PBEsol+U search for the lowest filling of the orbitals (40 atoms, 9 k-points, spin-polarised, light settings): 90 s on 4 vCPUs (Intel Xeon).", "Together these used 19 vCPU-hours."]}}